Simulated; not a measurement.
{"series": "A molecule breaks one of a surface atom's bonds (the proton's relay: none; the surface: α-cristobalite SiO₂(101) with 4.9 single silanols per nm²; the site: 1; the bond: to *O (a back bond); the atom's end groups: (CF₃); the atom's bonds to the solid: 3)", "what_changes": "the etchant", "about": "These values are gathered from the members' own records, and the series may have further members that aren't given here. A pair of members is compared in the methods that have both. The methods disagree on it if two put it in opposite orders, each by more than any stated margin, and it's otherwise too close to tell if one is within that margin. Signs are counted likewise. A percentage is null where the mean size is within the margin. Agreement between methods doesn't show that they're right.", "quantities": [{"quantity": "the barrier from the lowest earlier minimum on the surface to the saddle, in eV", "methods_and_checks": ["Plane-wave PAW DFT on slabs in VASP 6.6.1, with no zero-point terms. A learned potential proposed the structures, r²SCAN+rVV10 converged them, and any other method is a single point on those. Where 17 saddles from the same search were set against experiments, mostly for small molecules on silicon and metals, r²SCAN+rVV10's energy from the gas was off by 0.38 eV on average (70% of their mean size), and too low in 16. Against seven measured activation energies of eliminations from silanes, halodisilanes and germanes in the gas, r²SCAN+rVV10 with zero-point terms was off by 0.18 eV on average (8%), and missed our mark on the changes between like reactions (0.28 eV off, or about 100% of their mean size). On those molecules ωB97M-V (7%) and CCSD(T) (5%) met our marks. The highest step of one atom's removal didn't predict the measured activation energies of eight whole etches of Si and SiO₂, and missed our mark. Three of those, all by halogens or their atoms, had a stage for which no path to a stable product was found, and the other five were off by 0.8 eV on average (about 80%). These checks, and any counts of repeated searches, are from calculations in our DFT code, another code. The quickest 26 of 28 steps that were searched afresh in both codes had the same sort of outcome, though in one a search found only a part of the path. Their r²SCAN+rVV10 barriers and other energies differed by a mean 0.018 eV (under 2%), and by at most 0.05 eV but for two reaction energies (0.13 and 0.28 eV), whose searches probably found different products. The other 2 weren't compared. RPBE has no dispersion term, so can put a state that dispersion binds, as it does a large adsorbed molecule, far too high. The methods' agreement is therefore also counted without it. A value “on a cluster” is a hybrid's on the slab, corrected to the named method on a cluster that is cut from it, and so isn't independent of that hybrid's."], "members": [{"member": "HCl", "r²SCAN+rVV10": 1.65, "CCSD(T) on a cluster": 1.84, "HSE06-D3(BJ)": 1.66, "rev-vdW-DF2": 1.61, "RPBE": 1.8, "ωB97M-V on a cluster": 1.72}, {"member": "HF", "note": "It counts from an adsorbed form off the path, in which the gas lies 5.4 Å from the nearest of the surface's reacting atoms, and 0.14 eV of it in r²SCAN+rVV10 is only the rise from there to the path's start.", "r²SCAN+rVV10": 1.55, "HSE06-D3(BJ)": 1.7, "rev-vdW-DF2": 1.51, "RPBE": 1.68}, {"member": "H₂O", "note": "Its own record lists a doubt. It counts from an adsorbed form off the path, in which the gas lies 5.5 Å from the nearest of the surface's reacting atoms, and 0.76 eV of it in r²SCAN+rVV10 is only the rise from there to the path's start.", "r²SCAN+rVV10": 1.6, "HSE06-D3(BJ)": 1.75, "rev-vdW-DF2": 1.54, "RPBE": 1.78}], "agreement": {"margin": 0.03, "all methods but CCSD(T) on a cluster and RPBE and ωB97M-V on a cluster": {"on_each_member's_sign": {"agree": 3, "disagree": 0}, "on_each_pair's_order": {"agree": 0, "disagree": 2, "too_close_to_tell": 1}}, "all methods": {"on_each_member's_sign": {"agree": 3, "disagree": 0}, "on_each_pair's_order": {"agree": 0, "disagree": 2, "too_close_to_tell": 1}}, "HSE06-D3(BJ) against r²SCAN+rVV10": {"on_each_member's_sign": {"agree": 3, "disagree": 0}, "on_each_pair's_order": {"agree": 1, "disagree": 2}, "mean_difference": 0.103, "mean_absolute_difference_as_percent_of_the_mean_size": 6.5, "mean_absolute_difference_in_changes_between_members_as_percent_of_their_mean_size": 140.0}, "rev-vdW-DF2 against r²SCAN+rVV10": {"on_each_member's_sign": {"agree": 3, "disagree": 0}, "on_each_pair's_order": {"agree": 2, "disagree": 0, "too_close_to_tell": 1}, "mean_difference": -0.0467, "mean_absolute_difference_as_percent_of_the_mean_size": 2.9, "mean_absolute_difference_in_changes_between_members_as_percent_of_their_mean_size": 20.0}, "RPBE against r²SCAN+rVV10": {"on_each_member's_sign": {"agree": 3, "disagree": 0}, "on_each_pair's_order": {"agree": 2, "disagree": 0, "too_close_to_tell": 1}, "mean_difference": 0.153, "mean_absolute_difference_as_percent_of_the_mean_size": 9.6, "mean_absolute_difference_in_changes_between_members_as_percent_of_their_mean_size": 50.0}}}, {"quantity": "the largest rise on the whole way from the reactants to the products, any desorption included, in eV", "methods_and_checks": ["Plane-wave PAW DFT on slabs in VASP 6.6.1, with no zero-point terms. A learned potential proposed the structures, r²SCAN+rVV10 converged them, and any other method is a single point on those. Where 17 saddles from the same search were set against experiments, mostly for small molecules on silicon and metals, r²SCAN+rVV10's energy from the gas was off by 0.38 eV on average (70% of their mean size), and too low in 16. Against seven measured activation energies of eliminations from silanes, halodisilanes and germanes in the gas, r²SCAN+rVV10 with zero-point terms was off by 0.18 eV on average (8%), and missed our mark on the changes between like reactions (0.28 eV off, or about 100% of their mean size). On those molecules ωB97M-V (7%) and CCSD(T) (5%) met our marks. The highest step of one atom's removal didn't predict the measured activation energies of eight whole etches of Si and SiO₂, and missed our mark. Three of those, all by halogens or their atoms, had a stage for which no path to a stable product was found, and the other five were off by 0.8 eV on average (about 80%). These checks, and any counts of repeated searches, are from calculations in our DFT code, another code. The quickest 26 of 28 steps that were searched afresh in both codes had the same sort of outcome, though in one a search found only a part of the path. Their r²SCAN+rVV10 barriers and other energies differed by a mean 0.018 eV (under 2%), and by at most 0.05 eV but for two reaction energies (0.13 and 0.28 eV), whose searches probably found different products. The other 2 weren't compared. RPBE has no dispersion term, so can put a state that dispersion binds, as it does a large adsorbed molecule, far too high. The methods' agreement is therefore also counted without it. A value “on a cluster” is a hybrid's on the slab, corrected to the named method on a cluster that is cut from it, and so isn't independent of that hybrid's."], "members": [{"member": "HCl", "r²SCAN+rVV10": 1.65, "CCSD(T) on a cluster": 1.84, "HSE06-D3(BJ)": 1.66, "rev-vdW-DF2": 1.61, "RPBE": 1.8, "ωB97M-V on a cluster": 1.72}, {"member": "HF", "note": "It counts from an adsorbed form off the path, in which the gas lies 5.4 Å from the nearest of the surface's reacting atoms, and 0.14 eV of it in r²SCAN+rVV10 is only the rise from there to the path's start.", "r²SCAN+rVV10": 1.55, "HSE06-D3(BJ)": 1.7, "rev-vdW-DF2": 1.51, "RPBE": 1.68}, {"member": "H₂O", "note": "Its own record lists a doubt. It counts from an adsorbed form off the path, in which the gas lies 5.5 Å from the nearest of the surface's reacting atoms, and 0.76 eV of it in r²SCAN+rVV10 is only the rise from there to the path's start.", "r²SCAN+rVV10": 1.6, "HSE06-D3(BJ)": 1.75, "rev-vdW-DF2": 1.54, "RPBE": 1.78}], "agreement": {"margin": 0.03, "all methods but CCSD(T) on a cluster and RPBE and ωB97M-V on a cluster": {"on_each_member's_sign": {"agree": 3, "disagree": 0}, "on_each_pair's_order": {"agree": 0, "disagree": 2, "too_close_to_tell": 1}}, "all methods": {"on_each_member's_sign": {"agree": 3, "disagree": 0}, "on_each_pair's_order": {"agree": 0, "disagree": 2, "too_close_to_tell": 1}}, "HSE06-D3(BJ) against r²SCAN+rVV10": {"on_each_member's_sign": {"agree": 3, "disagree": 0}, "on_each_pair's_order": {"agree": 1, "disagree": 2}, "mean_difference": 0.103, "mean_absolute_difference_as_percent_of_the_mean_size": 6.5, "mean_absolute_difference_in_changes_between_members_as_percent_of_their_mean_size": 140.0}, "rev-vdW-DF2 against r²SCAN+rVV10": {"on_each_member's_sign": {"agree": 3, "disagree": 0}, "on_each_pair's_order": {"agree": 2, "disagree": 0, "too_close_to_tell": 1}, "mean_difference": -0.0467, "mean_absolute_difference_as_percent_of_the_mean_size": 2.9, "mean_absolute_difference_in_changes_between_members_as_percent_of_their_mean_size": 20.0}, "RPBE against r²SCAN+rVV10": {"on_each_member's_sign": {"agree": 3, "disagree": 0}, "on_each_pair's_order": {"agree": 2, "disagree": 0, "too_close_to_tell": 1}, "mean_difference": 0.153, "mean_absolute_difference_as_percent_of_the_mean_size": 9.6, "mean_absolute_difference_in_changes_between_members_as_percent_of_their_mean_size": 50.0}}}, {"quantity": "the saddle's energy from the gas, in eV", "methods_and_checks": ["Plane-wave PAW DFT on slabs in VASP 6.6.1, with no zero-point terms. A learned potential proposed the structures, r²SCAN+rVV10 converged them, and any other method is a single point on those. Where 17 saddles from the same search were set against experiments, mostly for small molecules on silicon and metals, r²SCAN+rVV10's energy from the gas was off by 0.38 eV on average (70% of their mean size), and too low in 16. Against seven measured activation energies of eliminations from silanes, halodisilanes and germanes in the gas, r²SCAN+rVV10 with zero-point terms was off by 0.18 eV on average (8%), and missed our mark on the changes between like reactions (0.28 eV off, or about 100% of their mean size). On those molecules ωB97M-V (7%) and CCSD(T) (5%) met our marks. The highest step of one atom's removal didn't predict the measured activation energies of eight whole etches of Si and SiO₂, and missed our mark. Three of those, all by halogens or their atoms, had a stage for which no path to a stable product was found, and the other five were off by 0.8 eV on average (about 80%). These checks, and any counts of repeated searches, are from calculations in our DFT code, another code. The quickest 26 of 28 steps that were searched afresh in both codes had the same sort of outcome, though in one a search found only a part of the path. Their r²SCAN+rVV10 barriers and other energies differed by a mean 0.018 eV (under 2%), and by at most 0.05 eV but for two reaction energies (0.13 and 0.28 eV), whose searches probably found different products. The other 2 weren't compared. RPBE has no dispersion term, so can put a state that dispersion binds, as it does a large adsorbed molecule, far too high. The methods' agreement is therefore also counted without it. A value “on a cluster” is a hybrid's on the slab, corrected to the named method on a cluster that is cut from it, and so isn't independent of that hybrid's."], "members": [{"member": "HCl", "r²SCAN+rVV10": 1.24, "CCSD(T) on a cluster": 1.46, "HSE06-D3(BJ)": 1.26, "rev-vdW-DF2": 1.24, "RPBE": 1.73, "ωB97M-V on a cluster": 1.33}, {"member": "HF", "r²SCAN+rVV10": 0.87, "CCSD(T) on a cluster": 1.18, "HSE06-D3(BJ)": 1.04, "rev-vdW-DF2": 0.9, "RPBE": 1.27, "ωB97M-V on a cluster": 1.04}, {"member": "H₂O", "note": "Its own record lists a doubt.", "r²SCAN+rVV10": 0.82, "CCSD(T) on a cluster": 1.14, "HSE06-D3(BJ)": 0.98, "rev-vdW-DF2": 0.82, "RPBE": 1.36, "ωB97M-V on a cluster": 1.02}], "agreement": {"margin": 0.03, "all methods but CCSD(T) on a cluster and RPBE and ωB97M-V on a cluster": {"on_each_member's_sign": {"agree": 3, "disagree": 0}, "on_each_pair's_order": {"agree": 3, "disagree": 0}}, "all methods": {"on_each_member's_sign": {"agree": 3, "disagree": 0}, "on_each_pair's_order": {"agree": 2, "disagree": 1}}, "HSE06-D3(BJ) against r²SCAN+rVV10": {"on_each_member's_sign": {"agree": 3, "disagree": 0}, "on_each_pair's_order": {"agree": 3, "disagree": 0}, "mean_difference": 0.117, "mean_absolute_difference_as_percent_of_the_mean_size": 11.9, "mean_absolute_difference_in_changes_between_members_as_percent_of_their_mean_size": 35.7}, "rev-vdW-DF2 against r²SCAN+rVV10": {"on_each_member's_sign": {"agree": 3, "disagree": 0}, "on_each_pair's_order": {"agree": 3, "disagree": 0}, "mean_difference": 0.01, "mean_absolute_difference_as_percent_of_the_mean_size": 1.0, "mean_absolute_difference_in_changes_between_members_as_percent_of_their_mean_size": 7.1}, "CCSD(T) on a cluster against r²SCAN+rVV10": {"on_each_member's_sign": {"agree": 3, "disagree": 0}, "on_each_pair's_order": {"agree": 3, "disagree": 0}, "mean_difference": 0.283, "mean_absolute_difference_as_percent_of_the_mean_size": 29.0, "mean_absolute_difference_in_changes_between_members_as_percent_of_their_mean_size": 23.8}, "RPBE against r²SCAN+rVV10": {"on_each_member's_sign": {"agree": 3, "disagree": 0}, "on_each_pair's_order": {"agree": 2, "disagree": 1}, "mean_difference": 0.477, "mean_absolute_difference_as_percent_of_the_mean_size": 48.8, "mean_absolute_difference_in_changes_between_members_as_percent_of_their_mean_size": 33.3}, "ωB97M-V on a cluster against r²SCAN+rVV10": {"on_each_member's_sign": {"agree": 3, "disagree": 0}, "on_each_pair's_order": {"agree": 2, "disagree": 0, "too_close_to_tell": 1}, "mean_difference": 0.153, "mean_absolute_difference_as_percent_of_the_mean_size": 15.7, "mean_absolute_difference_in_changes_between_members_as_percent_of_their_mean_size": 26.2}}}, {"quantity": "the adsorption energy, in eV", "methods_and_checks": ["Plane-wave PAW DFT on slabs in VASP 6.6.1, with no zero-point terms. A learned potential proposed the structures, r²SCAN+rVV10 converged them, and any other method is a single point on those. Where 17 saddles from the same search were set against experiments, mostly for small molecules on silicon and metals, r²SCAN+rVV10's energy from the gas was off by 0.38 eV on average (70% of their mean size), and too low in 16. Against seven measured activation energies of eliminations from silanes, halodisilanes and germanes in the gas, r²SCAN+rVV10 with zero-point terms was off by 0.18 eV on average (8%), and missed our mark on the changes between like reactions (0.28 eV off, or about 100% of their mean size). On those molecules ωB97M-V (7%) and CCSD(T) (5%) met our marks. The highest step of one atom's removal didn't predict the measured activation energies of eight whole etches of Si and SiO₂, and missed our mark. Three of those, all by halogens or their atoms, had a stage for which no path to a stable product was found, and the other five were off by 0.8 eV on average (about 80%). These checks, and any counts of repeated searches, are from calculations in our DFT code, another code. The quickest 26 of 28 steps that were searched afresh in both codes had the same sort of outcome, though in one a search found only a part of the path. Their r²SCAN+rVV10 barriers and other energies differed by a mean 0.018 eV (under 2%), and by at most 0.05 eV but for two reaction energies (0.13 and 0.28 eV), whose searches probably found different products. The other 2 weren't compared. RPBE has no dispersion term, so can put a state that dispersion binds, as it does a large adsorbed molecule, far too high. The methods' agreement is therefore also counted without it. A value “on a cluster” is a hybrid's on the slab, corrected to the named method on a cluster that is cut from it, and so isn't independent of that hybrid's."], "members": [{"member": "HCl", "r²SCAN+rVV10": -0.42, "CCSD(T) on a cluster": -0.39, "HSE06-D3(BJ)": -0.4, "rev-vdW-DF2": -0.37, "RPBE": -0.07, "ωB97M-V on a cluster": -0.39}, {"member": "HF", "r²SCAN+rVV10": -0.68, "HSE06-D3(BJ)": -0.65, "rev-vdW-DF2": -0.61, "RPBE": -0.41}, {"member": "H₂O", "note": "Its own record lists a doubt.", "r²SCAN+rVV10": -0.78, "HSE06-D3(BJ)": -0.77, "rev-vdW-DF2": -0.72, "RPBE": -0.42}], "agreement": {"margin": 0.03, "all methods but CCSD(T) on a cluster and RPBE and ωB97M-V on a cluster": {"on_each_member's_sign": {"agree": 3, "disagree": 0}, "on_each_pair's_order": {"agree": 3, "disagree": 0}}, "all methods": {"on_each_member's_sign": {"agree": 3, "disagree": 0}, "on_each_pair's_order": {"agree": 2, "disagree": 0, "too_close_to_tell": 1}}, "HSE06-D3(BJ) against r²SCAN+rVV10": {"on_each_member's_sign": {"agree": 3, "disagree": 0}, "on_each_pair's_order": {"agree": 3, "disagree": 0}, "mean_difference": 0.02, "mean_absolute_difference_as_percent_of_the_mean_size": 3.2, "mean_absolute_difference_in_changes_between_members_as_percent_of_their_mean_size": 5.6}, "rev-vdW-DF2 against r²SCAN+rVV10": {"on_each_member's_sign": {"agree": 3, "disagree": 0}, "on_each_pair's_order": {"agree": 3, "disagree": 0}, "mean_difference": 0.06, "mean_absolute_difference_as_percent_of_the_mean_size": 9.6, "mean_absolute_difference_in_changes_between_members_as_percent_of_their_mean_size": 5.6}, "RPBE against r²SCAN+rVV10": {"on_each_member's_sign": {"agree": 3, "disagree": 0}, "on_each_pair's_order": {"agree": 2, "disagree": 0, "too_close_to_tell": 1}, "mean_difference": 0.327, "mean_absolute_difference_as_percent_of_the_mean_size": 52.1, "mean_absolute_difference_in_changes_between_members_as_percent_of_their_mean_size": 25.0}}}, {"quantity": "the reaction energy, in eV", "methods_and_checks": ["Plane-wave PAW DFT on slabs in VASP 6.6.1, with no zero-point terms. A learned potential proposed the structures, r²SCAN+rVV10 converged them, and any other method is a single point on those. Where 17 saddles from the same search were set against experiments, mostly for small molecules on silicon and metals, r²SCAN+rVV10's energy from the gas was off by 0.38 eV on average (70% of their mean size), and too low in 16. Against seven measured activation energies of eliminations from silanes, halodisilanes and germanes in the gas, r²SCAN+rVV10 with zero-point terms was off by 0.18 eV on average (8%), and missed our mark on the changes between like reactions (0.28 eV off, or about 100% of their mean size). On those molecules ωB97M-V (7%) and CCSD(T) (5%) met our marks. The highest step of one atom's removal didn't predict the measured activation energies of eight whole etches of Si and SiO₂, and missed our mark. Three of those, all by halogens or their atoms, had a stage for which no path to a stable product was found, and the other five were off by 0.8 eV on average (about 80%). These checks, and any counts of repeated searches, are from calculations in our DFT code, another code. The quickest 26 of 28 steps that were searched afresh in both codes had the same sort of outcome, though in one a search found only a part of the path. Their r²SCAN+rVV10 barriers and other energies differed by a mean 0.018 eV (under 2%), and by at most 0.05 eV but for two reaction energies (0.13 and 0.28 eV), whose searches probably found different products. The other 2 weren't compared. RPBE has no dispersion term, so can put a state that dispersion binds, as it does a large adsorbed molecule, far too high. The methods' agreement is therefore also counted without it. A value “on a cluster” is a hybrid's on the slab, corrected to the named method on a cluster that is cut from it, and so isn't independent of that hybrid's."], "members": [{"member": "HCl", "note": "It's to the lowest product found. The path's own is +0.26 eV in r²SCAN+rVV10.", "r²SCAN+rVV10": 0.06, "HSE06-D3(BJ)": 0.12, "rev-vdW-DF2": 0.09, "RPBE": 0.58}, {"member": "HF", "note": "It's to the lowest product found. The path's own is -0.41 eV in r²SCAN+rVV10.", "r²SCAN+rVV10": -0.48, "HSE06-D3(BJ)": -0.32, "rev-vdW-DF2": -0.39, "RPBE": -0.11}, {"member": "H₂O", "note": "Its own record lists a doubt. It's to the lowest product found. The path's own is -0.09 eV in r²SCAN+rVV10.", "r²SCAN+rVV10": -0.21, "HSE06-D3(BJ)": -0.08, "rev-vdW-DF2": -0.16, "RPBE": 0.26}], "agreement": {"margin": 0.03, "all methods but RPBE": {"on_each_member's_sign": {"agree": 3, "disagree": 0}, "on_each_pair's_order": {"agree": 3, "disagree": 0}}, "all methods": {"on_each_member's_sign": {"agree": 2, "disagree": 1}, "on_each_pair's_order": {"agree": 3, "disagree": 0}}, "HSE06-D3(BJ) against r²SCAN+rVV10": {"on_each_member's_sign": {"agree": 3, "disagree": 0}, "on_each_pair's_order": {"agree": 3, "disagree": 0}, "mean_difference": 0.117, "mean_absolute_difference_as_percent_of_the_mean_size": 46.7, "mean_absolute_difference_in_changes_between_members_as_percent_of_their_mean_size": 18.5}, "rev-vdW-DF2 against r²SCAN+rVV10": {"on_each_member's_sign": {"agree": 3, "disagree": 0}, "on_each_pair's_order": {"agree": 3, "disagree": 0}, "mean_difference": 0.0567, "mean_absolute_difference_as_percent_of_the_mean_size": 22.7, "mean_absolute_difference_in_changes_between_members_as_percent_of_their_mean_size": 11.1}, "RPBE against r²SCAN+rVV10": {"on_each_member's_sign": {"agree": 2, "disagree": 1}, "on_each_pair's_order": {"agree": 3, "disagree": 0}, "mean_difference": 0.453, "mean_absolute_difference_as_percent_of_the_mean_size": 181.3, "mean_absolute_difference_in_changes_between_members_as_percent_of_their_mean_size": 27.8}}}]}